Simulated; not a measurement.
{"formula": "TaV5Ru6", "space_group": "Cmmm", "property": "Mössbauer parameters", "of": {"nucleus": "99Ru"}, "method": {"name": "r²SCAN", "program": "dft", "known_error": "In our tests its isomer shifts missed 11 measured ones by 0.06 mm/s on average, of a range of 1.9."}, "notes": ["The parameters are for atoms at rest. Velocities are for the γ ray of 89.4 keV. The coupling is eQVzz, for the excited level's tabulated quadrupole moment Q of +231 mb (Stone, IAEA, INDC(NDS)-0833, 2021). A site's number counts its element's sites in the structure's order.", "The hyperfine field rests on the calculated magnetic order, leaves out its orbital and dipolar parts, which can be as large, and isn't given as a value. In our tests on two oxides, with parallel spins, it was 0.9 and 2.9 times the measured one.", "The isomer shift is against Ru metal, from the density at the nucleus by a straight line that is fitted to the measured shifts of 11 sites. Four of those are complex ions, which we calculated in salts of our own choice. We haven't compared this nucleus's calculated couplings with measured ones.", "Spin–orbit coupling is left out, which can move the gradients at and beside Ta. In our tests it moved some heavy elements' by next to nothing, and Bi's in Bi₂Se₃ by over half.", "The gradients are those of the magnetic state, whose order, uneven filling of the orbitals or slight distortion can give a site a gradient or an asymmetry that the structure's symmetry forbids.", "The remaining notes are on the crystal's structure and ground state.", "r²SCAN can give a metal moments that are too large, or that the real one lacks, and can choose the wrong order."], "values": {"sites": {"Ru1": {"isomer_shift_mm_per_s": 0.03, "quadrupole_coupling_mm_per_s": -0.07, "Vzz_1e21_V_per_m2": -0.89, "asymmetry": 0.67, "Vzz_axis": "along b", "contact_hyperfine_field_T": null}, "Ru2": {"isomer_shift_mm_per_s": 0.05, "quadrupole_coupling_mm_per_s": 0.04, "Vzz_1e21_V_per_m2": 0.54, "asymmetry": 0.79, "Vzz_axis": "along its bonds to Ta and V", "contact_hyperfine_field_T": null}}, "mean_isomer_shift_mm_per_s": 0.04}, "structure": {"cell": {"a": 4.275, "b": 12.812, "c": 6.089}, "sites": [["Ta", "2a", 0, 0, 0], ["V", "2d", 0, 0, 0.5], ["V", "4i", 0, 0.3276, 0], ["V", "4j", 0, 0.3326, 0.5], ["Ru", "4l", 0, 0.5, 0.2585], ["Ru", "8n", 0, 0.1664, 0.2589]], "relaxed_in": "r²SCAN", "starting_structure": "a calculated one from the Alexandria database"}, "ground_state": {"method": "r²SCAN", "program": "dft", "energy_above_hull_meV_per_atom": 49, "magnetic_order": "ferromagnetic"}, "notes_on_the_results": {"notes": ["At Ru1 the calculation gives a contact hyperfine field of −6.3 T, counted as positive along the crystal's net spin moment.", "At Ru2 the calculation gives a contact hyperfine field of −4.6 T, counted as positive along the crystal's net spin moment.", "By Löwdin's projections, Ru1's d orbitals hold 7.36 electrons, and dxy + dx²−y² − (dxz + dyz)/2 − dz² is −0.01, with z along the axis of Vzz; Ru2's d orbitals hold 7.36 electrons, and dxy + dx²−y² − (dxz + dyz)/2 − dz² is 0.00, with z along the axis of Vzz. These counts move charge from anions to cations, so they compare only between sites with like neighbours, and to about 0.03 electron. A positive imbalance makes Vzz more positive, but uneven p orbitals, which aren't counted, often outweigh it."]}, "run_times": {"this_property": ["r²SCAN single point with electric field gradients, 2 runs (12 atoms, spin-polarised): 45 s (1,050 k-points) and 59 s (540 k-points) on 16 vCPUs.", "r²SCAN single point (12 atoms, 540 k-points, spin-polarised): 38 s on 16 vCPUs (AMD EPYC).", "Together these used 38 vCPU-minutes."]}}